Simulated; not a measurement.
{"formula": "CaSc3S4", "space_group": "Cmmm", "property": "orbital make-up of the electronic states", "method": {"name": "r²SCAN, with Löwdin's projections of the states", "program": "our DFT code", "known_error": "In our tests on 61 crystals, our DFT code and VASP agreed within 0.05 eV on a centre and 1 point on a share nine times in ten, but another choice of orbitals often changes a share by 10 to 60% of itself, and typically moves a centre by 0.1 eV, or by 0.3 for an early metal's d and 0.7 for a metal's p."}, "notes": ["Our DFT code projects the states on free atoms' orbitals, made orthogonal by Löwdin's method, and our own script averages over energy, so counts and shares are approximate.", "A shell's centre is the mean energy of the middle 80% of its filled states, over all its element's atoms, and its marks are the means around their 10% and 90% points. Its count includes its share of the bonds, so a formally empty shell has one too.", "Energies are from the Fermi level, and states are counted down to −17 eV. A shell may have gaps between its marks, so its centre is a mean and needn't be a level. Weight in a distant band can pull a mark far out, and the centre too.", "Densities of states are of both spins, and are converged to about 5%, except beside narrow peaks and in dips. Those at the Fermi level are averaged over about 0.1 eV, so beside a steep edge they take in its tail.", "The rest of the states lies in shells that aren't named, such as most elements' outer s, or in no orbital, as between the atoms. Most metals' empty p shells aren't projected on, so their neighbours' counts and shares take in part of that weight.", "The empty d shell of Ca is projected on for the shares, and not for the counts.", "The d shells of Ca and Sc are wide enough to take in part of the neighbours' states, so their weight in the filled states and at the Fermi level can be too high."], "values": {"filled_shells": {"Sc 3d": {"electrons_per_atom": 1.9, "centre_eV": null, "lower_mark_eV": null, "upper_mark_eV": -0.2}, "S 3p": {"electrons_per_atom": 4.9, "centre_eV": -5.37, "lower_mark_eV": -6.7, "upper_mark_eV": -4.3}}, "states_at_the_fermi_level_per_eV_per_atom": 0.48, "mean_states_per_eV_per_atom_in_ranges_from_the_fermi_level": {"−1.5 to 0 eV": 0.24, "−0.3 to 0 eV": 0.4, "0 to 0.3 eV": 0.52, "0 to 1.5 eV": 0.92}, "shares_at_the_fermi_level_percent": {"Sc 3d": 80, "Ca 3d": 7, "S 3p": 6, "the rest": 7}, "states_at_the_fermi_level_per_eV_per_atom_of_its_element": {"Ca 3d": 0.25, "Sc 3d": 1.03, "S 3p": 0.058}}, "structure": {"cell": {"a": 7.538, "b": 10.627, "c": 3.743}, "sites": [["Ca", "2a", 0, 0, 0], ["Sc", "2b", 0.5, 0, 0], ["Sc", "4f", 0.25, 0.25, 0.5], ["S", "4h", 0.2615, 0, 0.5], ["S", "4i", 0, 0.2555, 0]], "relaxed_in": "r²SCAN", "starting_structure": "a calculated one from the Alexandria database"}, "ground_state": {"method": "r²SCAN", "program": "our DFT code", "energy_above_hull_meV_per_atom": 52, "magnetic_order": "none"}, "notes_on_the_results": {"notes": ["Part of Sc 3d lies far down, among the s bands, which pull its lower mark down to −9.8 eV, and can pull its centre too, which comes out at −3.54 eV, so neither is given as a value.", "Within 1.5 eV of the Fermi level the density of states, per eV and atom and averaged over about 0.1 eV, is highest (1.55) at the upper end of that range. Within 1.5 eV of the Fermi level it is lowest (0.074) at the lower end of that range."]}, "run_times": {"this_property": ["Our DFT code, r²SCAN single point with density of states, 2 runs (8 atoms, 360 k-points, 2,178-point k-mesh for the density of states): 15 to 17 s each on 16 vCPUs (AMD EPYC).", "Of these, the runs added for the analysis of the shells (methods run: r²SCAN) used 4.0 vCPU-minutes.", "Of these, the runs added for the analysis of the Fermi level (methods run: r²SCAN) used 4.5 vCPU-minutes.", "A calculation may also rest on runs that weren't added for it."]}}